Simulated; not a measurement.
{"formula": "ErMn12", "space_group": "I-4m2", "property": "relaxed structure and formation energy", "method": {"name": "r²SCAN", "program": "our DFT code", "known_error": "On magnetic metals in our tests, it missed measured formation enthalpies by 0.08 eV per atom and volumes by 2% on average. Its competing phases and elements may have used one too. Put on one zero, their energies agreed within 0.13 meV per atom in nine of ten, but about one magnetic run in fifty ended in another state."}, "notes": ["A learned potential took the relaxation's first steps, and DFT finished it. No distortion of lower symmetry was looked for, except any that an order of spins or orbitals brings, so the crystal may be unstable against one.", "The hull is built from a list of measured and predicted phases of these elements, in the same method. Most of those were relaxed by a learned potential and then loosely by DFT, which in a few left the potential's cell as it was.", "The states at the Fermi level are averaged over about 0.1 eV.", "A label such as Mn1 counts that element's sites, in the structure's order.", "Er is calculated as trivalent, with its 4f electrons held in the core, so their moment and levels are left out. Its PAW file is pslibrary's, regenerated with an added f projector that was set by agreement with VASP.", "Holding 4f in the core leaves false steps in formation energy from one lanthanide to the next. The energy above the hull mostly cancels these steps. A frozen 4f shell overstates the lanthanides' contraction. In our r²SCAN tests against measured cells, insulators' volumes were typically 2% too large with Pr or Nd and 1 to 2% too small with Dy to Tm, against 0.5% too large with Y, La or Lu.", "A non-collinear magnetic order, of which none was calculated, may be lower.", "r²SCAN can give a metal moments that are too large, or that the real one lacks, and can choose the wrong order.", "r²SCAN's large moments on Mn made several metals' volumes over 5% too large in our tests."], "caution": "Some of these results are doubtful; see the notes after them.", "structure": {"cell": {"a": 9.032, "c": 5.027}, "sites": [["Er", "2a", 0, 0, 0], ["Mn", "8h", 0.2464, 0.7464, 0.25], ["Mn", "8i", 0.2227, 0, 0.5275], ["Mn", "8i", 0.3515, 0, 0.0357]], "relaxed_in": "r²SCAN", "before_relaxation": {"source": "a measured one from the Crystallography Open Database", "space_group": "I4/mmm", "cell": {"a": 8.54, "c": 4.74}, "sites": [["Er", "2a", 0, 0, 0], ["Mn", "8f", 0.25, 0.25, 0.25], ["Mn", "8i", 0.36, 0, 0], ["Mn", "8j", 0.28, 0.5, 0]]}}, "values": {"formation_energy_eV_per_atom": -0.028, "energy_above_hull_meV_per_atom": 16, "band_gap_eV": 0.0, "states_at_fermi_level_per_eV_per_atom": 0.34, "unenhanced_sommerfeld_coefficient_mJ_per_K2_per_mol_of_atoms": 0.81, "density_g_per_cm3": 6.69, "volume_Å3_per_atom": 15.77, "magnetic_order_without_4f_moments": "antiferromagnetic", "kind_of_order_is_decided_in_this_method": false, "net_moment_without_4f_moments_μB_per_formula_unit": 0.0, "dimensions_of_bonding": 3, "is_polar": false, "nearest_neighbours_Å": {"Mn–Mn": 2.51, "Er–Mn": 3.11}, "neighbours": {"Er": "20 Mn at 3.11 to 3.43 Å", "Mn1": "10 Mn at 2.51 to 2.79 Å and 2 Er at 3.43 Å [icosahedron]", "Mn2": "10 Mn at 2.51 to 2.86 Å and 2 Er at 3.11 and 3.33 Å [distorted icosahedron]", "Mn3": "11 Mn at 2.68 to 2.87 Å and 1 Er at 3.18 Å"}, "lowest_mixture_of_other_formulas": [{"formula": "Mn", "share_of_atoms": 0.628}, {"formula": "Er6Mn23", "space_group": "Fm-3m", "share_of_atoms": 0.372, "formation_energy_eV_per_atom": -0.118, "structure_is_from": "the Materials Project"}], "energy_above_that_mixture_meV_per_atom": 16}, "measured": ["Measured at an unlisted temperature, in space group I4/mmm: a = 8.540 Å and c = 4.740 Å (Zeitschrift für Kristallographie 124, 152, 1967; COD 8104225). The relaxed volume is 18.6% larger. The relaxed crystal is less symmetric than the measured one: its cell's shape differs by strains of up to 0.2%, and its atoms are displaced by up to 0.18 Å.", "Measured on ErMn12 (I4/mmm): volume 13.30 Å³/atom (diffraction)."], "notes_on_the_results": {"notes": ["Its volume ends 19% larger than in the measured structure from which it began, which is beyond the usual error.", "The crystal's relaxation began in space group I4/mmm with 13 atoms in the primitive cell, and didn't keep that symmetry.", "The formation energy is relative to hcp Er (taken without spin, though weak 5d moments would lower it by about 20 meV per atom) and antiferromagnetic δ-Mn (lower in r²SCAN than its usual form).", "Another structure of this formula, one from the Materials Project in space group C2, lies 19 meV per atom above the crystal.", "The magnetic order is undecided, since the runs disagree on how the lowest states rank.", "Against the structure on which the magnetic orders were first compared, the lowest one's relaxation strains the crystal by up to 1.9% and shifts atoms by up to 0.18 Å."]}, "run_times": {"relaxation_and_ground_state": ["The learned potential PET-OMat, first guess at the structure, which DFT may not use (13 atoms): 9 s on 4 vCPUs (Intel Xeon).", "Our DFT code, r²SCAN single point (13 atoms, 81 k-points, spin-polarised): 4.3 min on 4 vCPUs (AMD EPYC).", "Our DFT code, r²SCAN relaxation, 7 runs (spin-polarised): from 19 s (13 atoms, 180 k-points, 7 steps) to 1.9 min (26 atoms, 90 k-points, 8 steps) on 16 vCPUs (AMD EPYC), summing to 8.0 min.", "Our DFT code, r²SCAN single point, 26 runs (13 atoms, 160 k-points, spin-polarised, light settings): 16 to 46 s each on 4 vCPUs (AMD EPYC), summing to 14 min.", "Our DFT code, r²SCAN single point, 36 runs (spin-polarised): from 11 s (13 atoms, 160 k-points, light settings) to 98 s (26 atoms, 250 k-points) on 16 vCPUs (AMD EPYC), summing to 16 min.", "Our DFT code, r²SCAN single point with band energies (26 atoms, 250 k-points, bands at 77 k-points, spin-polarised): 2.6 min on 16 vCPUs (AMD EPYC).", "Together these used 8.2 vCPU-hours."]}}